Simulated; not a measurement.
{"formula": "BaGdAgSe2S", "space_group": "Cmcm", "property": "electric field gradients and quadrupole couplings", "method": {"name": "r²SCAN+rVV10", "program": "dft", "known_error": "In our tests on 74 crystals, none a known magnet or with a U, 83 quadrupole couplings lay typically 10% from the measured ones, but small ones can be far off, and in four salts with nearly degenerate d orbitals Fe's Mössbauer splittings were mostly 1.6 to 3 times too large."}, "notes": ["The gradients are for atoms at rest. Vzz is the tensor's principal value of largest size. A coupling is the size of eQVzz/h, for the isotope's tabulated quadrupole moment Q (Stone, IAEA, INDC(NDS)-0833, 2021).", "Spin–orbit coupling is left out, which can move the gradients at and beside Gd. In our tests it moved some heavy elements' by next to nothing, and Bi's in Bi₂Se₃ by over half.", "The gradient at Gd is less sure than the known error says: in our tests on three metals, Gd's was 0.4 to 1.6 times the measured one.", "The gradients are those of the magnetic state, whose order, uneven filling of the orbitals or slight distortion can give a site a gradient or an asymmetry that the structure's symmetry forbids. Where it makes a site's atoms differ, the largest is given. An NQR line leaves out the hyperfine field of that order, which would split it.", "The remaining notes are on the crystal's structure and ground state.", "The gap in r²SCAN+rVV10 is typically 20 to 30% too narrow, by our tests.", "r²SCAN+rVV10 can choose the wrong magnetic order, or give one to a crystal that really has none."], "caution": "Some of these results are doubtful; see the notes after them.", "structure": {"cell": {"a": 4.24, "b": 13.964, "c": 10.488}, "sites": [["Ag", "4c", 0, 0.4722, 0.25], ["Ba", "4c", 0, 0.741, 0.25], ["Gd", "4a", 0, 0, 0], ["Se", "8f", 0, 0.3603, 0.0507], ["S", "4c", 0, 0.0738, 0.25]], "relaxed_in": "r²SCAN+rVV10", "starting_structure": "a calculated one from the Open Quantum Materials Database"}, "values": {"sites": {"Ag": {"Vzz_1e21_V_per_m2": -1.26, "asymmetry": 0.43}, "Ba": {"Vzz_1e21_V_per_m2": -0.52, "asymmetry": 0.49, "isotope": "137Ba", "quadrupole_coupling_size_MHz": 2.98, "highest_NQR_line_MHz": 1.55}, "Gd": {"Vzz_1e21_V_per_m2": 4.62, "asymmetry": 0.42, "isotope": "155Gd", "quadrupole_coupling_size_MHz": 142, "highest_NQR_line_MHz": 73.0}, "Se": {"Vzz_1e21_V_per_m2": 10.3, "asymmetry": 0.09}, "S": {"Vzz_1e21_V_per_m2": -4.18, "asymmetry": 0.83, "Vzz_axis": "along c", "isotope": "33S", "quadrupole_coupling_size_MHz": 7.01, "highest_NQR_line_MHz": 3.89}}}, "ground_state": {"method": "r²SCAN+rVV10", "program": "dft", "energy_above_hull_meV_per_atom": 0, "magnetic_order": "antiferromagnetic"}, "notes_on_the_results": {"notes": ["By Löwdin's projections, S's p orbital along the axis of Vzz holds 1.64 electrons, and the two across it 1.60 each on average. These counts move charge from anions to cations, so they compare only between sites with like neighbours, and to about 0.03 electron. In our tests an imbalance of under 0.2 electron followed the gradient poorly.", "Where the asymmetry is near 1, Vzz's sign and axis say little."]}, "run_times": {"this_property": ["r²SCAN+rVV10 single point with electric field gradients (24 atoms, 72 k-points, spin-polarised): 92 s on 16 vCPUs (AMD EPYC).", "r²SCAN+rVV10 single point (24 atoms, 72 k-points, spin-polarised): 77 s on 16 vCPUs (AMD EPYC).", "Together these used 45 vCPU-minutes."]}}